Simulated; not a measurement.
{"formula": "AgBiFe2O6(O2)", "space_group": "P1", "property": "altermagnetism and spin splitting", "method": {"name": "r²SCAN+U (U = 2.5 eV on Fe)", "program": "our DFT code", "known_error": "Its classing of a given order agreed with a second analysis for all 137 antiferromagnets in our tests, so it is as sure as the calculated order and structure."}, "notes": ["These values belong to the calculated collinear order, which may well not be the real one, and another order would have others.", "The values leave out spin–orbit coupling.", "The remaining notes are on the crystal's structure and ground state.", "In our tests on oxides, the gap in r²SCAN with a U missed measured ones by 0.5 eV on average, and was about as often too wide as too narrow.", "r²SCAN+U can choose the wrong magnetic order, or give one to a crystal that really has none."], "values": {"is_altermagnet": false, "largest_spin_moment_within_a_sphere_μB": 3.79}, "structure": {"cell": {"a": 5.176, "b": 5.337, "c": 6.199, "alpha": 68.15, "beta": 79.24, "gamma": 85.45}, "sites": [["Ag", "1a", 0, 0, 0], ["Bi", "1a", 0.7202, 0.2356, 0.4101], ["Fe", "1a", 0.1661, 0.7362, 0.5416], ["Fe", "1a", 0.6193, 0.585, 0.7795], ["O", "1a", 0.0857, 0.0571, 0.2833], ["O", "1a", 0.3254, 0.7204, 0.0362], ["O", "1a", 0.3332, 0.4316, 0.7141], ["O", "1a", 0.4097, 0.6599, 0.2328], ["O", "1a", 0.4415, 0.907, 0.5714], ["O", "1a", 0.7088, 0.2727, 0.0322], ["O", "1a", 0.8848, 0.8774, 0.7515], ["O", "1a", 0.8933, 0.5498, 0.5281]], "relaxed_in": "r²SCAN+U (U = 2.5 eV on Fe)", "starting_structure": "a calculated one from the Alexandria database"}, "ground_state": {"method": "r²SCAN+U", "program": "our DFT code", "energy_above_hull_meV_per_atom": 156, "magnetic_order": "antiferromagnetic"}, "repeats": [{"of": "an analysis of altermagnetism", "report": ["VASP calculated it again in r²SCAN+U, from its magnetic order and with no atom moved. The largest moment in an atom's sphere is 3.82 μB, where it was 3.79.", "Spin symmetry: it isn't an altermagnet, since a translation takes one spin's atoms to the other's, which makes the two spins' bands the same at every k-point. None of the orders that the ground state searched is one.", "VASP made no search of its own for magnetic orders."], "run_times": {"this_calculation": ["Our DFT code, r²SCAN+U single point, 3 runs (24 atoms, spin-polarised): from 15 s (36 k-points) to 42 s (126 k-points) on 16 vCPUs (AMD EPYC), summing to 75 s.", "Our DFT code, r²SCAN+U single point, 2 runs (24 atoms, 16 k-points, spin-polarised, light settings): 18 to 24 s each on 4 vCPUs (AMD EPYC).", "Our DFT code, r²SCAN+U search for the lowest filling of the orbitals, 2 runs (24 atoms, 12 k-points, spin-polarised, light settings): 44 to 81 s each on 4 vCPUs (AMD EPYC)."]}}], "notes_on_the_results": {"notes": ["In the calculated order, spins are opposed in all of the Fe1–Fe2 pairs at 2.90 Å and in all at 2.96 Å. An element's sites are numbered as they come in the structure. The real crystal's pattern can be another.", "It isn't an altermagnet, since a translation takes one spin's atoms to the other's, which makes the two spins' bands the same at every k-point. None of the orders that were searched is one."]}}